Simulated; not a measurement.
{"property": "capture of carriers at a defect's level", "host": "wurtzite ZnO", "formula": "ZnO", "space_group": "P6_3mc", "defect": "Li on a site of Zn next to Mg on a site of Zn", "symbol": "Li_Zn–Mg_Zn", "level": "(0/-1)", "series": ["Capture at the levels of Li_Zn–Mg_Zn in wurtzite ZnO", "Capture at the (0/-1) level of Li_Zn in wurtzite ZnO, alone and with a neighbouring defect", "Capture at the (0/-1) level of Mg_Zn in wurtzite ZnO, alone and with a neighbouring defect"], "method": "Every value is calculated by DFT, and not measured, in our plane-wave PAW DFT code. Each is under its method's name: the screened hybrid HSE06; DD-r²SCAN, which is r²SCAN with a share of 1/ε∞ = 0.229 of unscreened exact exchange; the middle-range hybrid HISS; or plain r²SCAN, whose gap is too narrow. The cell has 140 sites, on r²SCAN's lattice, with one mean-value k-point and smooth cutoffs centred on 510 eV (HSE06 and HISS) and 540 eV (DD-r²SCAN and r²SCAN). Each charge's start came from a search of many sites, shapes and spins in r²SCAN and HSE06, on an earlier build. HSE06 relaxed those starts. To find two states that a downhill path joins, one charge's structure is then given the other charge and relaxed. Each method relaxed both states at those spins, and followed each along the line through the minima, with closed shells kept unpolarised. Lower electronic states were searched for at both minima's structures, and not at the other points. The points take a looser SCF tolerance than the default, which moved a test's energy by under 0.2 meV. Where the carrier leaves its orbital on the defect, the difference of the two curves is extended as a straight line. Levels have Kumagai and Oba's correction (Phys. Rev. B 89, 195205), and count from that method's own band edges. The ions beyond the cell are added, as a second vibration that a point charge displaces, to the relaxation energies, Huang–Rhys factors, light, barriers and cross-sections. Cross-sections follow Alkauskas, Yan and Van de Walle (Phys. Rev. B 90, 075202), on each method's anharmonic curves. All take HSE06's electron–phonon coupling with the bands within 26 meV of the edge, uncorrected for the cell's charge, and a point charge's Sommerfeld factor at HSE06's harmonic mean mass. That analysis is by our own code. There is no spin–orbit coupling, dispersion term, vibrational entropy or narrowing of the gap by vibrations.", "lab_check": {"result": "This kind missed most of the marks that were set before it was compared with measurements. Only its levels passed. The figures are HSE06's, mostly for Si, Ge and GaN, and no gate oxide or silicon nitride was checked.", "levels": "Passed in HSE06 and DD-r²SCAN, and missed in the other two. 55 of 57 were found, and missed by 0.13 eV on average (10% of the gap), and by up to 0.67. DD-r²SCAN's missed by 0.13, HISS's by 0.18 and r²SCAN's by 0.28. Differences within a host missed by 0.14 eV, which is 90% of their mean size, though those over 0.2 eV had the right sign in 93% of pairs. The only three in oxides (Ga₂O₃ and ZnO) were all about 0.4 eV too shallow (34 to 71% of their depth). HSE06's gaps of GaN and AlN are 8% too narrow, and the other hybrids' 5 to 16% too wide. Oxides' gaps may be further off.", "relaxation_energies": "Missed. 20 were too large by 0.17 eV on average (53% of the measured mean), as an offset and not a factor, and the other hybrids' were larger still. In GaN about 0.07 eV of that comes from how the measured ones are defined. Changes within a host were good to 28%, and those over 0.1 eV had the right sign in 96% of pairs. Ten phonon energies were 37% too low, largely as they leave out the ions beyond the cell.", "light": "Missed. All 16 energies were too low, by 0.45 eV on average (17%; DD-r²SCAN's missed by 12% and HISS's by 11%) and by up to 1.3 in ZnO, though changes over 0.2 eV within a host all had the right sign. Ten widths in GaN were within 11% on average, but their order was unreliable.", "cross_sections": "Missed badly. 30 of 44 got a value. The 16 that release under three times their relaxation energy were off by a median factor of 10, and by up to 10⁵. The other 14 were off by a median factor of about 6,000, and by up to 10¹⁰ or more, nearly all too low, as were all 7 at attractive centres.", "barriers": "Missed. The cross-sections' own had a value for only 11, which missed by 0.02 eV on average, or as much as their size. Of the 16 classical barriers on the curves, 8 were under 0.1 eV, and the rest were 0.12 to 2.3 eV. So a high barrier or a small cross-section here doesn't show that the real capture is slow."}, "known_error": "A random sample, of 69 levels of 25 defects, was repeated in HSE06 in a cell about twice as large, at one k-point. In gaps over 2 eV the levels moved by 0.3% of the gap on average, the relaxation energies by 1.5% of their mean and the barriers by 5% of theirs. In narrower gaps those were 1.3%, 7% and 27%, the last mostly in a few cases. Cross-sections typically moved under twofold, but at worst by over 10⁵ (in Ge). By the later, fuller set of those repeats, about one in nine distances between the minima, and one in seven Huang–Rhys factors, moved by 10% or more. Searching 26 crossings in all coordinates changed their barriers by about 20% of their mean, and lowered 5 by over 0.1 eV. In a small cell, VASP's HSE06 repeated 172 sums of the two relaxation energies to 0.3% of their mean in the wider gaps, and to 0.5% in the narrower. In one more it ended in another electronic state, and was 55% higher. A barrier that rests on an extended curve is rough. Searching 61 defects again, with three times the random moves, found a lower state at 7 of their 183 stable charges (4%).", "definitions": "Q is the mass-weighted distance along the straight line from the higher charge's minimum (x = 0) to the lower's (x = 1). A charge's relaxation energy is its energy at the other's structure above its own minimum. Its phonon energy is from the cell's curvature along Q about that minimum, and its Huang–Rhys factor counts the phonons in its relaxation. A barrier on the curves is the least classical energy at which the two states meet, with the carrier at its band's edge. Tunnelling or a crossing off the line can make a real activation energy far lower, and a repulsive centre's field adds to it. Marcus's is (released − λ)²/4λ, for the mean relaxation energy λ, where the two are within twofold. A capture is inverted if it releases more than the final charge's relaxation energy. Light's energies are vertical ones, between the level and that band's edge. They're given where they lie in the gap and both charges keep the carrier on the defect, and don't show that it glows. A width is at half height, for a Gaussian. It takes one vibration along the line for all those in the cell, and so is narrower than they would give wherever soft and stiff ones both take part. A cross-section is for direct capture by many phonons alone, into one final structure, and is the coefficient over √(3kT/m), with the density-of-states mass. It leaves out capture through excited or hydrogen-like states, other vibrations, Auger capture and light, so a real one can be far larger. The carrier is taken to be in its band, though many oxides trap holes by themselves. A host's atom between the sites, with an empty site beside it, has sometimes just swung aside by about 1 Å, with its bonds whole. A small v is a vacancy.", "band_gap_eV": {"HSE06": 2.54, "DD-r²SCAN": 3.35, "HISS": 3.46, "r²SCAN": 1.26}, "level_above_valence_band_eV": {"HSE06": 0.15, "DD-r²SCAN": 0.66, "HISS": 0.66}, "distance_between_the_minima_u½Å": {"HSE06": 2.59, "DD-r²SCAN": 3.13, "HISS": 3.32}, "longest_move_of_an_atom_Å": {"HSE06": 0.31, "DD-r²SCAN": 0.36, "HISS": 0.38}, "part_of_each_relaxation_energy_from_ions_beyond_the_cell_eV": 0.21, "states": [{"charge": 0, "net_spin_μB": 1, "structure_in_HSE06": "One Li lies 0.32 Å from a 4-fold site of Zn, with 3 O at 1.88 to 1.89 Å. One Mg lies on a 4-fold site of Zn, with 4 O at 1.93 to 1.97 Å. Those two atoms are 3.28 Å apart.", "relaxation_is_a_rough_one_from_an_extended_curve_in": "HSE06, DD-r²SCAN and HISS", "relaxation_energy_eV": {"HSE06": 0.66, "DD-r²SCAN": 0.87, "HISS": 1.01}, "phonon_energy_meV": {"HSE06": 20, "DD-r²SCAN": 24, "HISS": 26}, "Huang_Rhys_factor": {"HSE06": 26.0, "DD-r²SCAN": 30.0, "HISS": 34.0}}, {"charge": -1, "net_spin_μB": 0, "structure_in_HSE06": "One Li lies on a 4-fold site of Zn, with 4 O at 1.97 to 1.98 Å. One Mg lies on a 4-fold site of Zn, with 4 O at 1.92 to 1.99 Å. Those two atoms are 3.15 Å apart.", "relaxation_energy_eV": {"HSE06": 0.96, "DD-r²SCAN": 1.2, "HISS": 1.34}, "phonon_energy_meV": {"HSE06": 35, "DD-r²SCAN": 34, "HISS": 34}, "Huang_Rhys_factor": {"HSE06": 24.0, "DD-r²SCAN": 32.0, "HISS": 36.0}}], "electron_capture": {"reaction": "Li_Zn–Mg_Zn(0) + e⁻ → Li_Zn–Mg_Zn(-1)", "centre": "neutral", "energy_released_eV": {"HSE06": 2.39, "DD-r²SCAN": 2.69, "HISS": 2.8}, "Marcus's_barrier_eV": {"HSE06": 0.77, "DD-r²SCAN": 0.66, "HISS": 0.56}, "emitted_light_eV": {"HSE06": 1.44, "DD-r²SCAN": 1.5, "HISS": 1.46}, "its_width_at_0_K_eV": {"HSE06": 0.49, "DD-r²SCAN": 0.49, "HISS": 0.5}, "direct_multiphonon_cross_section_at_300_K_cm²": {"HSE06": 3.4e-21, "DD-r²SCAN": 9.1e-22, "HISS": 1.9e-21}, "its_range_among_the_hybrids_in_decades": 0.6, "in_HSE06": {"coupling_eV_per_u½Å": 0.01, "coupling_taken_at": "Li_Zn–Mg_Zn(0)", "Sommerfeld_factor_at_300_K": 1.0, "coefficient_at_300_K_cm³_per_s": 7.9e-14, "cross_section_cm²": {"150 K": 6.5e-23, "450 K": 4.4e-20}, "its_activation_energy_near_300_K_eV": 0.17}}, "hole_capture": {"reaction": "Li_Zn–Mg_Zn(-1) + h⁺ → Li_Zn–Mg_Zn(0)", "centre": "attractive", "energy_released_eV": {"HSE06": 0.15, "DD-r²SCAN": 0.66, "HISS": 0.66}, "barrier_rests_on_an_extended_curve_in": "HSE06, DD-r²SCAN and HISS", "barrier_on_the_curves_eV": {"DD-r²SCAN": 0.02, "HISS": 0.04}, "Marcus's_barrier_eV": {"HSE06": 0.13, "DD-r²SCAN": 0.03, "HISS": 0.06}, "absorbed_light_that_frees_the_carrier_eV": {"HSE06": 1.11, "DD-r²SCAN": 1.85, "HISS": 2.0}, "doubts_on_the_cross_section": "A value over 2.5e-14 cm² passes what s-wave scattering allows at 300 K, so it only shows that the capture is very fast.", "direct_multiphonon_cross_section_at_300_K_cm²": {"HSE06": 3.3e-14, "DD-r²SCAN": 1.9e-12, "HISS": 7.8e-13}, "its_range_among_the_hybrids_in_decades": 1.8, "in_HSE06": {"coupling_eV_per_u½Å": 0.086, "coupling_taken_at": "Li_Zn–Mg_Zn(0)", "Sommerfeld_factor_at_300_K": 15.0, "coefficient_at_300_K_cm³_per_s": 2.9e-07, "cross_section_cm²": {"150 K": 8.9e-15, "450 K": 5.7e-14}, "its_activation_energy_near_300_K_eV": 0.04}}, "agreement_between_methods": {"the_level_lies": {"in the gap's lower half": "HSE06, DD-r²SCAN and HISS"}, "the_lower_barrier_on_the_curves_is": {"the hole's": "HSE06, DD-r²SCAN and HISS"}, "the_electron's_capture_is": {"inverted": "HSE06, DD-r²SCAN and HISS"}, "the_hole's_capture_is": {"not inverted": "HSE06, DD-r²SCAN and HISS"}, "range_of_λ_among_the_hybrids_as_percent_of_its_mean": 36}, "atoms_in_HSE06": {"orbital_that_takes_the_carrier": "By Löwdin's projections at x = 0.25 and one k-point, which can make like atoms differ, it has 59% on O7 (mostly p), and 7% on the half of the atoms that is furthest from the defect.", "bonds_and_near_distances_that_change_most_Å_from_0_to_-1": ["O7–Li1 2.507 → 1.979", "O3–Li1 1.888 → 1.983", "O1–Li1 1.881 → 1.973", "O2–Li1 1.882 → 1.973", "O7–Zn1 2.013 → 1.930", "Zn2–O7 2.020 → 1.938"], "columns": "atom | place at x = 0, in Å from the defect's middle | move to x = 1, in Å | moments at x = 0 and 1, in μB | Bader charges likewise", "nearest_atoms": ["Li1 | 0.00 -1.07 -1.24 | 0.00 0.29 -0.10 | 0.01 0.00 | 0.89 0.89", "Mg1 | 0.00 1.07 1.24 | 0.00 0.00 -0.03 | 0.00 0.00 | 1.73 1.73", "O1 | 1.61 -1.71 -1.97 | 0.01 0.00 0.00 | 0.01 0.00 | -1.34 -1.34", "O2 | -1.61 -1.70 -1.97 | -0.01 -0.01 0.00 | 0.01 0.00 | -1.34 -1.34", "O3 | 0.00 -0.75 0.62 | 0.00 -0.01 0.03 | 0.02 0.00 | -1.45 -1.45", "O4 | -1.61 2.03 0.64 | -0.01 0.01 0.00 | 0.00 0.00 | -1.40 -1.40", "O5 | 1.61 2.02 0.64 | 0.01 0.01 0.00 | 0.00 0.00 | -1.40 -1.40", "O6 | 0.00 1.10 3.21 | 0.00 0.00 -0.01 | 0.00 0.00 | -1.40 -1.40", "O7 | 0.00 1.30 -2.04 | 0.00 -0.20 0.09 | 0.73 0.00 | -0.86 -1.34", "Zn1 | 1.71 2.06 -1.31 | -0.12 -0.06 -0.04 | 0.02 0.00 | 1.31 1.30", "Zn2 | 0.00 1.07 -4.05 | 0.00 0.00 0.16 | 0.02 0.00 | 1.32 1.30", "O8 | 1.61 3.89 -1.98 | 0.01 0.00 0.01 | 0.04 0.00 | -1.29 -1.31"]}, "curves_in_HSE06": {"columns": "x | Q in u½Å | the cell's energy in eV above its own minimum, of Li_Zn–Mg_Zn(0) | of Li_Zn–Mg_Zn(-1). Brackets mark a point that the curve leaves out, as one charge's electrons are changing their state there or before it, and a dash one that wasn't obtained.", "points": ["-2.40 | -6.22 | 2.590 | 6.302", "-1.77 | -4.57 | 1.395 | 4.483", "-1.18 | -3.04 | 0.603 | 2.971", "-0.86 | -2.23 | 0.314 | 2.262", "0.00 | 0.00 | 0.000 | 0.746", "0.25 | 0.65 | 0.015 | 0.441", "0.50 | 1.29 | (0.028) | 0.208", "0.75 | 1.94 | (-0.002) | 0.056", "1.00 | 2.59 | (-0.023) | 0.000", "1.40 | 3.64 | (0.173) | 0.188", "1.70 | 4.40 | (0.642) | 0.663", "1.95 | 5.06 | (1.450) | 1.478", "2.18 | 5.64 | (2.657) | 2.693"]}, "host_crystal": {"primitive_cell_Å": ["3.2354 0.0000 0.0000", "-1.6177 2.8020 0.0000", "0.0000 0.0000 5.2115"], "supercell_matrix": [[2, 4, -1], [1, -3, -1], [-4, -3, -1]], "nearest_image_Å": 12.4, "means_over_directions_in_r²SCAN": {"optical_permittivity": 4.36, "static_permittivity": 9.08, "mean_longitudinal_optical_phonon_meV": 70}, "masses_of_one_band_and_valley_in_HSE06": {"electron": {"density_of_states": 0.25, "harmonic_mean": 0.25}, "hole": {"density_of_states": 1.7, "harmonic_mean": 0.7}}}, "notes_on_the_results": {"notes_with_values_in_HSE06_unless_they_name_another_method": ["In r²SCAN a carrier spread over the cell on relaxing, so there are no values."]}, "run_times": ["HSE06 relaxation and search for lower electronic states in our DFT code, 3 runs (140 atoms): 19 to 25 s each on one H100.", "HSE06 in our DFT code: both charges' relaxations, the points of both curves, and the searches for lower electronic states (140 atoms): 168 s on one H100.", "HSE06 relaxation of the perfect supercell, and band edges in the primitive cell, in our DFT code (140 atoms): 13 s on one H200.", "HSE06 electron–phonon couplings with the band edges in our DFT code (140 atoms): 79 s on one H100.", "DD-r²SCAN in our DFT code: both charges' relaxations, the points of both curves, and the searches for lower electronic states (140 atoms): 257 s on one H100.", "DD-r²SCAN relaxation of the perfect supercell, and band edges in the primitive cell, in our DFT code (140 atoms): 17 s on one H200.", "HISS in our DFT code: both charges' relaxations, the points of both curves, and the searches for lower electronic states (140 atoms): 360 s on one H100.", "HISS relaxation of the perfect supercell, and band edges in the primitive cell, in our DFT code (140 atoms): 26 s on one H200.", "r²SCAN in our DFT code: both charges' relaxations, the points of both curves, and the searches for lower electronic states (140 atoms): 665 s on 32 vCPUs (AMD EPYC 9755).", "r²SCAN relaxation of the perfect supercell, and band edges in the primitive cell, in our DFT code (140 atoms): 12 s on 32 vCPUs (AMD EPYC)."]}